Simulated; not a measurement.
{"material": "Li2Ni12P7", "space_group": "P-6 (174)", "method": "Plane-wave PAW DFT in our DFT code, on a perfect, fully ordered crystal, which may really be disordered, or stable only at another pressure or temperature. The main method, r²SCAN, relaxed it at 0 K within its space group, and searched its primitive cell for a lower electronic or magnetic state. Its Fermi surface is in r²SCAN, PBEsol, LAK (the meta-GGA of Lebeda, Aschebrock and Kümmel) and HSE06, all from that structure and any moments, with no further search. Spin–orbit coupling is left out unless it's named. The interpolated bands were cut into sheets at a row of energies, for a thermal mean at 295 K, and Chambers's formula was summed over the electrons' semiclassical orbits on them, without magnetic breakdown. Except in any section on phonons, the scattering isn't calculated. Every state is assumed to have either the same mean free path λ or the same relaxation time, whose size then cancels from the weak-field Hall coefficient. In r²SCAN, PBEsol and LAK the sheets are the program's coarser ones, since the run with the usual ones failed. The Hall tensors for assumed scattering in r²SCAN, PBEsol and LAK, at 295 K, and any bands' parts of them, come instead from further runs, in which our own code summed the weak-field limit of Chambers's formula over the sheets' triangles, with no orbits. Those sheets were cut at the usual accuracy.", "definitions": "The Hall tensor R is that of E = (R B) × J, and is negative for electrons. Its mean is a third of its trace. The Hall density is 1/|eR|, from that mean, and counts the carriers only for a single round pocket. ρλ is the resistivity times an equal path, and its mean is that of the mean conductivity. The Hall mobility is the size of the mean R over the mean resistivity, so in an anisotropic metal it mixes directions. It's left out where the anisotropy is extreme, or puts it above the mobility for every choice of axes. The ballistic conductance is per area of the named plane. x lies along a, y in the plane of a and b, and z at right angles to both.", "tests": "Our tests, as shares of a Hall tensor's largest component (or of 0.5e-10 m³/C, if that is more), for assumed scattering: in the main method, finer meshes and sheets moved about 4,000 metals' tensors at 0 K by a median 0.3%, about one in 100 by over 10%, and the worst by 56%. Our own sum over the triangles stands in for the orbits where the usual sheets failed, where ρλ differs over tenfold between directions, or where the tensors at 0 and 295 K lie very far apart. In PBEsol, VASP with BoltzTraP2 repeated 131 cells of up to 8 atoms within a median 2.5% for equal paths and 5% for equal times, though a tenth were over about 20% off, and the worst 73%. The finer settings moved the mean transverse magnetoresistance at 100 T nm by a median 0.3% of itself and up to 20%, where it's over 0.001%. HSE06's k-mesh is twice as coarse as the others', and neither it nor the phonons' meshes were tested.", "lab_check": "Our Hall coefficients missed their lab check, which was fixed beforehand for equal paths. In 15 nonmagnetic compounds at room temperature, two of them silicides and none an aluminide, the main method's differed from the measured ones by a median 59%, with one sign wrong, and 5 of 14 elements' signs were wrong too. For equal times the compounds' differed by 57%, with no sign wrong. With the phonons' own scattering they differed by 39%, with no sign wrong, in the 14 that gave a value. Most of the measurements are of films or were read off figures, and three doubtful ones were left out. Other studies of three of our worst misses, which we looked for only afterwards, differ from those used by up to tenfold and lie nearer to ours, so these figures may overstate our errors up to twofold.", "series": ["Crystals in P-6 with 3+3+3+3 Ni, 1+3+3 P and 1+1 X in the primitive cell: Hall coefficients"], "doubts": ["Some of these results are doubtful; see the notes after them."], "with_the_phonons'_scattering": "Its phonons weren't calculated, so its stability is unchecked too.", "Hall_coefficient_at_295_K_for_assumed_scattering_1e-10_m3_C": {"r²SCAN": {"equal_mean_free_paths": {"field along a": 2.72, "field along c": 0.161, "mean": 1.87}, "equal_relaxation_times": {"field along a": 6.04, "field along c": -2.44, "mean": 3.21}}, "PBEsol": {"equal_mean_free_paths": {"field along a": 2.34, "field along c": -0.223, "mean": 1.49}, "equal_relaxation_times": {"field along a": 5.84, "field along c": -3.05, "mean": 2.88}}, "LAK": {"equal_mean_free_paths": {"field along a": 3.04, "field along c": 0.419, "mean": 2.17}, "equal_relaxation_times": {"field along a": 6.32, "field along c": -2.13, "mean": 3.5}}, "HSE06": {"equal_mean_free_paths": {"field along a": 3.37, "field along c": 0.342, "mean": 2.36}, "equal_relaxation_times": {"field along a": 5.4, "field along c": -1.87, "mean": 2.97}}}, "its_mean_for_equal_paths": {"sign": "All 4 methods with a value have it positive, though they share that assumption.", "range_across_methods_1e-10_m3_C": 0.87, "as_percent_of_their_mean_size": 44.0}, "from_that_mean": {"r²SCAN": {"sign": "as of holes", "Hall_density_1e22_per_cm3": 3.34, "Hall_density_per_atom": 0.386, "Hall_mobility_for_each_nm_of_path_cm2_V_s": 1.01}, "PBEsol": {"sign": "as of holes", "Hall_density_1e22_per_cm3": 4.2, "Hall_density_per_atom": 0.486, "Hall_mobility_for_each_nm_of_path_cm2_V_s": 0.801}, "LAK": {"sign": "as of holes", "Hall_density_1e22_per_cm3": 2.88, "Hall_density_per_atom": 0.333, "Hall_mobility_for_each_nm_of_path_cm2_V_s": 1.17}, "HSE06": {"sign": "as of holes", "Hall_density_1e22_per_cm3": 2.64, "Hall_density_per_atom": 0.306, "Hall_mobility_for_each_nm_of_path_cm2_V_s": 1.18}}, "by_band_in_r²SCAN_for_equal_paths": {"about": "The bands near the Fermi level, upwards in energy, but for those with next to no part. Two that a screw axis sticks together on a face of the zone count as one.", "bands": [{"percent_of_the_conductivity": 16.9, "part_of_the_mean_Hall_coefficient_1e-10_m3_C": 0.997}, {"percent_of_the_conductivity": 21.3, "part_of_the_mean_Hall_coefficient_1e-10_m3_C": 1.37}, {"percent_of_the_conductivity": 19.9, "part_of_the_mean_Hall_coefficient_1e-10_m3_C": 0.223}, {"percent_of_the_conductivity": 31.7, "part_of_the_mean_Hall_coefficient_1e-10_m3_C": 0.912}, {"percent_of_the_conductivity": 9.3, "part_of_the_mean_Hall_coefficient_1e-10_m3_C": -1.34}, {"percent_of_the_conductivity": 0.8, "part_of_the_mean_Hall_coefficient_1e-10_m3_C": -0.289}]}, "magnetoresistance": {"about": "The rise of the resistivity in a field, in % and to no finer than 0.001, for equal paths. It depends only on the field times the path. A mean is over fields and currents along x, y and z. These values have no lab check.", "transverse_mean": {"r²SCAN": {"100 T nm": 2.2, "1000 T nm": 66.0}, "PBEsol": {"100 T nm": 2.3, "1000 T nm": 67.0}, "LAK": {"100 T nm": 2.2, "1000 T nm": 66.0}, "HSE06": {"100 T nm": 1.8, "1000 T nm": 63.0}}, "longitudinal_mean": {"r²SCAN": {"100 T nm": 1.1, "1000 T nm": 23.0}, "PBEsol": {"100 T nm": 1.1, "1000 T nm": 24.0}, "LAK": {"100 T nm": 1.1, "1000 T nm": 23.0}, "HSE06": {"100 T nm": 0.84, "1000 T nm": 21.0}}, "in_r²SCAN_at_100_T_nm": {"field along x": {"current along x": 1.4, "current along y": 3.3, "current along z": 1.2}, "field along y": {"current along x": 3.3, "current along y": 1.4, "current along z": 1.3}, "field along z": {"current along x": 2.1, "current along y": 2.1, "current along z": 0.39}}}, "Fermi_surface": {"r²SCAN": {"rho_lambda_1e-16_ohm_m2": {"along a": 25.4, "along c": 11.9, "mean": 18.5}, "mean_speed_1e5_m_s": 2.86, "ballistic_conductance_1e15_S_m2": {"(0001)": 0.545, "(10-10)": 0.335, "(11-20)": 0.335, "(10-11)": 0.509}}, "PBEsol": {"rho_lambda_1e-16_ohm_m2": {"along a": 25.5, "along c": 12.0, "mean": 18.5}, "mean_speed_1e5_m_s": 2.71, "ballistic_conductance_1e15_S_m2": {"(0001)": 0.544, "(10-10)": 0.333, "(11-20)": 0.333, "(10-11)": 0.508}}, "LAK": {"rho_lambda_1e-16_ohm_m2": {"along a": 25.5, "along c": 12.0, "mean": 18.6}, "mean_speed_1e5_m_s": 2.84, "ballistic_conductance_1e15_S_m2": {"(0001)": 0.54, "(10-10)": 0.332, "(11-20)": 0.332, "(10-11)": 0.505}}, "HSE06": {"rho_lambda_1e-16_ohm_m2": {"along a": 28.7, "along c": 12.4, "mean": 19.9}, "mean_speed_1e5_m_s": 4.17, "ballistic_conductance_1e15_S_m2": {"(0001)": 0.519, "(10-10)": 0.301, "(11-20)": 0.302, "(10-11)": 0.482}}}, "at_0_K": {"Hall_coefficient_1e-10_m3_C": {"r²SCAN": {"equal_mean_free_paths": {"field along a": 3.95, "field along c": 1.69, "mean": 3.2}, "equal_relaxation_times": {"field along a": 6.6, "field along c": -1.86, "mean": 3.78}}}, "largest_change_of_a_component_with_finer_meshes_and_sheets_in_r²SCAN": {"equal_mean_free_paths": {"1e-10_m3_C": 0.01, "percent_of_the_largest_component": 0.2}, "equal_relaxation_times": {"1e-10_m3_C": 0.01, "percent_of_the_largest_component": 0.2}}}, "copper_calculated_likewise": {"Hall_coefficient_at_295_K_1e-10_m3_C": {"with_the_phonons'_scattering": {"r²SCAN": -0.399, "PBEsol": -0.389, "RPBE": -0.477}, "equal_mean_free_paths": {"r²SCAN": -0.357, "PBEsol": -0.358, "LAK": -0.35, "HSE06": -0.375}, "equal_relaxation_times": {"r²SCAN": -0.452, "PBEsol": -0.453, "LAK": -0.444, "HSE06": -0.472}}, "transverse_magnetoresistance_at_100_T_nm_percent": {"r²SCAN": 0.027, "PBEsol": 0.027, "LAK": 0.027, "HSE06": 0.028}}, "structure_in_r²SCAN": {"conventional_cell": {"lengths_A": [8.9346, 8.9346, 3.5142], "angles_deg": [90.0, 90.0, 120.0]}, "primitive_vectors_A": [[8.9346, 0.0, 0.0], [-4.4673, 7.7376, 0.0], [0.0, 0.0, 3.5142]], "fractional_sites": [["Li", 0.0, 0.0, 0.0], ["Li", 0.3333, 0.6667, 0.5], ["Ni", 0.1013, 0.3937, 0.0], ["Ni", 0.6063, 0.7076, 0.0], ["Ni", 0.2924, 0.8987, 0.0], ["Ni", 0.3897, 0.215, 0.0], ["Ni", 0.785, 0.1748, 0.0], ["Ni", 0.8252, 0.6103, 0.0], ["Ni", 0.0501, 0.7678, 0.5], ["Ni", 0.2322, 0.2823, 0.5], ["Ni", 0.7177, 0.9499, 0.5], ["Ni", 0.5395, 0.1125, 0.5], ["Ni", 0.8875, 0.4269, 0.5], ["Ni", 0.5731, 0.4605, 0.5], ["P", 0.6667, 0.3333, 0.0], ["P", 0.0844, 0.6279, 0.0], ["P", 0.3721, 0.4565, 0.0], ["P", 0.5435, 0.9156, 0.0], ["P", 0.2535, 0.0401, 0.5], ["P", 0.9599, 0.2134, 0.5], ["P", 0.7866, 0.7465, 0.5]]}, "notes_on_the_results": {"doubts": ["In HSE06 the program warned of a possible lower state, with a gap or unpaired spins, though true metals can get that warning too. None was searched for.", "For a field along at least one axis, the Hall coefficient's sign depends on the scattering.", "In r²SCAN its ρλ differs 2.1-fold between directions, so a polycrystal's Hall coefficient can lie far from this mean."]}, "run_times": ["r²SCAN relaxation of the crystal, with a search for lower electronic states, in our DFT code (21 atoms): 352 s on 32 vCPUs (AMD EPYC).", "r²SCAN Fermi sheets at 295 K, with their orbits in a magnetic field, in our DFT code, in which at least one calculation stopped for want of memory: 138 s on 16 vCPUs (AMD EPYC).", "r²SCAN Fermi sheets at 295 K, with their orbits in a magnetic field, in our DFT code (21 atoms): 61 s on 16 vCPUs (AMD EPYC).", "r²SCAN Fermi sheets at 0 K, with their orbits in a magnetic field, in our DFT code, 2 runs (21 atoms): 147 to 149 s each on 16 vCPUs (Intel Xeon).", "PBEsol Fermi sheets at 295 K, with their orbits in a magnetic field, in our DFT code, in which at least one calculation stopped for want of memory: 136 s on 16 vCPUs (AMD EPYC).", "PBEsol Fermi sheets at 295 K, with their orbits in a magnetic field, in our DFT code (21 atoms): 48 s on 16 vCPUs (Intel Xeon).", "LAK Fermi sheets at 295 K, with their orbits in a magnetic field, in our DFT code, in which at least one calculation stopped for want of memory: 146 s on 16 vCPUs (Intel Xeon).", "LAK Fermi sheets at 295 K, with their orbits in a magnetic field, in our DFT code (21 atoms): 101 s on 16 vCPUs (Intel Xeon).", "HSE06 Fermi sheets at 295 K, with their orbits in a magnetic field, in our DFT code (21 atoms): 745 s on 16 vCPUs (Intel Xeon).", "r²SCAN Fermi sheets at 295 K, for the sum over their triangles, in our DFT code (21 atoms): 327 s on 16 vCPUs (AMD EPYC).", "PBEsol Fermi sheets at 295 K, for the sum over their triangles, in our DFT code (21 atoms): 403 s on 16 vCPUs (AMD EPYC 9755).", "LAK Fermi sheets at 295 K, for the sum over their triangles, in our DFT code (21 atoms): 1,418 s on 16 vCPUs (Intel Xeon)."]}